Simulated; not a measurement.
{"formula": "LaY5As6", "space_group": "C2/m", "property": "band gap", "method": {"name": "HSE06, without phonons or spin–orbit coupling", "program": "dft", "known_error": "In our tests HSE06 closed several narrow gaps, of up to 0.3 eV, and an optical one of 0.75 eV. A zero can also be false where the real crystal has a lower symmetry."}, "structure": {"cell": {"a": 7.191, "b": 12.451, "c": 7.189, "beta": 109.49}, "sites": [["La", "2a", 0, 0, 0], ["Y", "2d", 0, 0.5, 0.5], ["Y", "4g", 0, 0.3329, 0], ["Y", "4h", 0, 0.1652, 0.5], ["As", "4i", 0.2562, 0, 0.7461], ["As", "8j", 0.2447, 0.3296, 0.7453]], "relaxed_in": "r²SCAN+rVV10", "starting_structure": "a calculated one from the Alexandria database"}, "values": {"band_gap_eV": 0.0}, "ground_state": {"method": "r²SCAN+rVV10", "program": "dft", "energy_above_hull_meV_per_atom": 13, "band_gap_eV": 0.0, "magnetic_order": "none"}, "notes_on_the_results": {"notes": ["The valence and conduction bands overlap, by at least 0.41 eV."]}, "run_times": {"this_property": ["HSE06 single point with band energies (12 atoms, 4×4×4 k-mesh, bands at 3 k-points): 1.8 min on 16 vCPUs (Intel Xeon)."]}}